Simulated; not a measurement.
{"fragment": "Al(C2H5)2Br", "formula": "AlC4H10Br", "face": "D0₂₃-ZrAl₃(110)", "about": "Part of a network of reactions for the thermal atomic layer deposition of ZrAl3 on itself. The slab was cut from the crystal at rev-vdW-DF2's lattice (a = 4.007, c = 17.296 Å), and is 8.6 Å thick, with its lowest 57% of atoms held and Al outermost. In rev-vdW-DF2 it had the lowest surface energy of 26 endings of 5 low-index faces that aren't polar, each in its smallest cell, at chemical potentials midway between those of the film's equilibria with its two neighbouring solids. In rev-vdW-DF2's tests of this slab with Cl, CO and an adatom, a finer k-mesh than the energies' moved an energy of adsorption by up to 0.03 eV (1.9%), a wider cell (where the site was the same) by 0.01 eV (0.7%), and more held layers by 0.05 eV (3.6%), where the percentages are of those energies' mean size. The film is taken to be this form of the crystal, though it may grow in another, or be amorphous.", "method": "Plane-wave PAW DFT. rev-vdW-DF2 made the structures and vibrations, from starts that learned potentials proposed, and r²SCAN+rVV10, optB88-vdW and RPBE are single points on those structures. optB88-vdW is close kin to rev-vdW-DF2, so their agreement shows little, and RPBE has no dispersion, so it binds large fragments too weakly. A star marks what is adsorbed. Each fragment is alone in its cell on a clean face, where a film that grows is crowded and rough. Energies are electronic, with no zero-point energy unless they say so. The slab is Al66Zr18, with its lowest 48 atoms held, in a cell of 1.47 nm² by 27.5 Å, with a dipole correction. Its k-mesh is 2×2 shifted for structures and 3×3 shifted for energies, which are extrapolated from a Gaussian smearing of 0.2 eV. Each energy had a search for lower electronic states. rev-vdW-DF2's also tested for a magnet, and the other methods have spin only where it found one. Free molecules and solids were relaxed in rev-vdW-DF2 too, in cells and meshes of their own, and each method has one cutoff for them and the slab. Atoms count as bonded within 1.22 times the sum of their covalent radii plus 0.1 Å, and hollows of different stacking aren't told apart. Wavenumbers are with the slab held still, so by the reduced mass the stretch of a bond to one of its atoms is too low, by up to about half where that atom is much the lighter.", "search": "The learned potential PET-MAD relaxed 112 starts, which were made by docking it at random sites. It then tried 96 changes to the lowest. Another learned potential relaxed 144 more starts. DFT relaxed 5 of the proposed structures.", "known_errors": ["Against 9 binding energies of H, O and small molecules on Ru, Rh and Ir, derived from measurements, the mean absolute error was 0.33 eV (29% of the mean size) in rev-vdW-DF2, 0.49 (43%) in r²SCAN+rVV10, 0.33 (29%) in optB88-vdW and 0.29 (25%) in RPBE. In rev-vdW-DF2, all of them were too strong. RPBE's error is mostly that of NH₃ and two alkanes, which it binds too weakly or not at all. In rev-vdW-DF2, 7 differences between them of over 0.2 eV (0.61 on average) were 25% off, and 100% had the right sign. So rev-vdW-DF2 missed our pass mark (0.2 eV and 25%, with differences under 50% off and 85% right in sign). Trends between faces are barely tested. No measured case had a halogen, a precursor or a large ligand, or was on Mo or a compound.", "In all 26 whole reactions that were checked against tabulated enthalpies (of metal halides, carbonyls and RuO₄), all four methods put the way from the gaseous precursor to the film too far uphill, by a mean 1.6 to 1.9 eV a molecule (47% to 57% of the mean size). Their spread doesn't show this error, and how it's shared among the steps is unknown.", "A random 75 early fragments were searched again, about three times as hard and from another seed. In rev-vdW-DF2 that found a state over 0.1 eV lower (3% of a mean formation energy) in 6 of them, by at most 0.8 eV. The larger ones among them had had about 50 to 65 starts on PET-MAD, where later ones have 112."], "first_starts_that_became_something_else_on_PET-MAD": {"Al(C2H5)Br* + C2H5*": 20, "Al(C2H5)2* + Br*": 5}, "adsorption_energy_eV": {"reaction": "Al(C2H5)2Br(g) → Al(C2H5)2Br*", "rev-vdW-DF2": -1.7, "r²SCAN+rVV10": -1.82, "optB88-vdW": -1.68, "RPBE": -0.53, "range": "1.29 eV, 90% of their mean size (0.14 eV without RPBE)", "signs": "agree"}, "formation_energy_eV": {"reaction": "Al(solid) + HBr(g) + 4 CH4(g) → Al(C2H5)2Br* + 3.5 H2(g)", "rev-vdW-DF2": 0.03, "r²SCAN+rVV10": 0.18, "optB88-vdW": -0.17, "RPBE": 1.6, "range": "1.77 eV, 358% of their mean size (0.35 eV without RPBE)", "signs": "differ"}, "desorption": {"about": "Whole, by detailed balance with an ideal gas, assuming that every collision sticks with no barrier, on 15 sites a nm². It may react sooner. The adsorbate's atoms vibrate harmonically on a rigid slab, with imaginary modes and those under 50 cm⁻¹ raised to that, which understates the entropy of what is loosely bound.", "°C": [200, 300, 400], "rev-vdW-DF2_zero_point_change_on_adsorbing_eV": -0.01, "free_energy_of_adsorption_at_10_Pa_eV": {"rev-vdW-DF2": [-0.33, -0.05, 0.22], "r²SCAN+rVV10": [-0.45, -0.17, 0.1], "optB88-vdW": [-0.31, -0.03, 0.24]}, "log10_rate_constant_per_s": {"rev-vdW-DF2": [0.3, 3.3, 5.4], "r²SCAN+rVV10": [-1.0, 2.2, 4.5], "optB88-vdW": [0.5, 3.5, 5.5], "range": [1.5, 1.3, 1.0]}, "unbound_at_this_structure_or_too_weakly_bound_for_a_rate_in": ["RPBE"]}, "in_rev-vdW-DF2": {"bonded": "Al to 3 Al and 1 Zr; Br to 1 Al; C to 1 Al", "bonds_to_the_slab_Å": {"Al1–Al(s)": [2.75, 2.99, 3.02], "Al1–Zr(s)": [2.85], "Br2–Al(s)": [2.52], "C3–Al(s)": [2.11]}, "own_bonds_Å": {"Al1–Br2": 2.65, "Al1–C3": 2.48, "C3–C6": 1.53, "Al1–C10": 2.0, "C10–C13": 1.53}, "bader_charge_e": -1.15, "bader_charges_e": {"Al1": 1.18, "Br2": -0.81, "C3": -0.75, "C6": 0.03, "C10": -0.63, "C13": 0.02}, "work_function_eV": {"clean": 4.21, "with_it": 4.23}, "d_band_centre_of_the_bonded_atoms_when_clean_eV": 1.24, "largest_move_of_a_slab_atom_Å": 0.28, "wavenumbers_cm-1": "29 45 52 67 78 102 113 125 134 151 166 191 203 233 245 292 380 530 561 599 873 901 933 941 974 991 1164 1166 1191 1215 1353 1358 1385 1386 1430 1431 1440 1449 2880 2898 2903 2905 2916 2936 2959 2965 2975 2983", "structure_Å": "Al1 0.00 0.00 1.35; Br2 2.36 -0.27 2.54; C3 -0.26 2.36 2.07; H4 0.23 1.64 2.75; H5 0.46 3.20 2.12; C6 -1.60 2.77 2.68; H7 -1.52 2.97 3.76; H8 -2.38 2.00 2.54; H9 -1.98 3.69 2.20; C10 -1.12 -0.66 2.87; H11 -2.15 -0.28 2.76; H12 -0.72 -0.20 3.79; C13 -1.17 -2.19 3.03; H14 -1.65 -2.67 2.17; H15 -1.74 -2.49 3.93; H16 -0.16 -2.62 3.13; Zr(s) 0.18 -0.30 -1.47; Al(s) 2.64 -0.75 0.09; Al(s) -2.45 0.24 -0.36; Al(s) -0.37 2.35 -0.04"}, "doubts": ["Some of these results are doubtful; see the notes after them."], "notes_on_the_results": {"doubts": ["In DFT 4 of its 5 starts didn't stay whole, and the lowest of those became Al(C2H5)Br* + C2H5*, so this minimum may be a high and short-lived one, whose energy is no guide to how strongly the face binds it."]}, "run_times": ["a search for a fragment's poses with the learned potential PET-MAD (100 atoms): 970 s on 16 vCPUs (Intel Xeon).", "relaxations with a learned potential, and not DFT (100 atoms): 24 s on one shared H100.", "rev-vdW-DF2 relaxation of a slab, 6 runs (84 to 100 atoms): 34 to 891 s each on 16 vCPUs (AMD EPYC, Intel Xeon).", "rev-vdW-DF2 single point on a slab, with a search for lower electronic states, 3 runs (84 to 100 atoms): 20 to 343 s each on 16 vCPUs (AMD EPYC).", "r²SCAN+rVV10 single point on a slab, with a search for lower electronic states, 2 runs (84 to 100 atoms): 112 to 133 s each on 16 vCPUs (AMD EPYC).", "optB88-vdW single point on a slab, with a search for lower electronic states, 2 runs (84 to 100 atoms): 56 to 71 s each on 16 vCPUs (AMD EPYC).", "RPBE single point on a slab, with a search for lower electronic states, 2 runs (84 to 100 atoms): 30 s each on 16 vCPUs (AMD EPYC).", "rev-vdW-DF2 force constants of an adsorbate by finite differences in the DFT code, 3 runs (100 atoms): 429 to 861 s each on 16 vCPUs (AMD EPYC, Intel Xeon)."]}